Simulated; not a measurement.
{"formula": "AlPO4", "space_group": "P2_1", "property": "Seebeck coefficient against doping and temperature", "of": {"carriers": "electrons"}, "method": {"name": "Boltzmann equation at a constant relaxation time, on r²SCAN's bands with spin–orbit coupling", "program": "The DFT code and BoltzTraP2 26.3.1", "known_error": "In our only tests with gaps over 1 eV in r²SCAN, on three oxides and TiCoSb, whose gaps reach 2.2 eV, it fell short of all 14 measured coefficients, typically by a third. Our checks add no k-points between the lines that a note describes, so a value can occasionally be off by several times what they show, above all where many bands cross near an edge, as in a supercell."}, "notes": ["Each mass is that of one parabolic band with as many electrons and the same conductivity or Seebeck coefficient.", "The values without an axis are for grains of all orientations side by side. In so low a symmetry the axes are the conductivity's principal ones, which are found anew at each doping and temperature.", "While one sign of carrier conducts, the coefficient depends on how the relaxation time changes with energy, and not on its length. The second set of values has scattering in proportion to the density of states, which in doped crystals missed measurements by more, nearly always falling short, and sometimes had the wrong sign.", "The highest power factor is sought among the dopings of 10¹⁷ to 10²¹ per cm³ that give the coefficient the carriers' own sign, and leave the Fermi level within 0.5 eV of the gap.", "Doping only moves the Fermi level in the static crystal's bands, which is crude at 10²¹ per cm³. Phonon drag and polarons are left out, and whether the crystal can be so doped or so heated isn't calculated.", "The remaining notes are on the crystal's structure and ground state.", "A real form can lie above another if it is made at high pressure or temperature. DFT can also misrank two forms, as r²SCAN puts rutile above anatase, and hcp Co above bcc.", "The gap in r²SCAN is typically 20 to 30% too narrow, by our tests."], "caution": "The crystal's structure or ground state is in some doubt; see the notes after the results.", "structure": {"cell": {"a": 4.982, "b": 8.299, "c": 5.09, "beta": 119.03}, "sites": [["Al", "2a", 0.0743, 0, 0.3319], ["P", "2a", 0.2536, 0.6258, 0.3234], ["O", "2a", 0.0687, 0.5162, 0.418], ["O", "2a", 0.1501, 0.7994, 0.308], ["O", "2a", 0.203, 0.5718, 1.0158], ["O", "2a", 0.4049, 0.1149, 0.4502]], "relaxed_in": "r²SCAN", "starting_structure": "a calculated one from the Materials Project"}, "values": {"net_doping_per_cm3": [1e+18, 1e+19, 1e+20, 1e+21], "seebeck_coefficient_microvolt_per_K": {"300 K": [-419, -228, -76, null], "600 K": [-509, -313, -135, null], "900 K": [-563, -366, -179, null]}, "seebeck_coefficient_with_scattering_by_density_of_states_microvolt_per_K": {"300 K": [-375, -187, -51, null], "600 K": [-464, -269, -100, null], "900 K": [-515, -319, -138, null]}, "seebeck_coefficient_by_axis_microvolt_per_K": {"best conducting": {"300 K": [null, null, null, null], "600 K": [null, null, -135, null], "900 K": [null, null, -179, null]}, "second": {"300 K": [null, null, null, null], "600 K": [null, null, -135, null], "900 K": [-563, -366, -179, null]}, "third": {"300 K": [-419, -227, -76, null], "600 K": [-509, -313, -136, null], "900 K": [-563, -366, -179, null]}}, "conductivity_over_relaxation_time_1e18_per_ohm_m_s": {"300 K": [null, null, 4.8, null], "600 K": [null, null, 4.8, null], "900 K": [0.048, 0.48, 4.7, null]}, "conductivity_over_relaxation_time_by_axis_1e18_per_ohm_m_s": {"best conducting": {"300 K": [null, null, null, null], "600 K": [null, null, 4.8, null], "900 K": [null, null, 4.7, null]}, "second": {"300 K": [null, null, 4.8, null], "600 K": [null, null, 4.8, null], "900 K": [0.048, 0.48, 4.7, null]}, "third": {"300 K": [0.049, 0.49, 4.8, null], "600 K": [0.048, 0.48, 4.7, null], "900 K": [0.047, 0.47, 4.7, null]}}, "fermi_level_above_the_conduction_band_bottom_eV": {"300 K": [-0.06, 0.01, 0.13, null], "600 K": [-0.18, -0.05, 0.12, null], "900 K": [-0.31, -0.13, 0.09, null]}, "conductivity_mass_in_electron_masses": {"300 K": [null, null, 0.58, null], "600 K": [null, null, 0.59, null], "900 K": [0.59, 0.59, 0.6, null]}, "seebeck_mass_in_electron_masses": {"300 K": [0.56, 0.56, 0.57, null], "600 K": [0.57, 0.57, 0.57, null], "900 K": [0.57, 0.57, 0.57, null]}, "highest_power_factor_over_relaxation_time_1e10_W_per_m_K2_s": {"300 K": null, "600 K": null, "900 K": 16}, "doping_at_that_power_factor_per_cm3": {"300 K": null, "600 K": null, "900 K": 2e+20}, "seebeck_coefficient_at_that_power_factor_microvolt_per_K": {"300 K": null, "600 K": null, "900 K": -131}, "gap_of_these_bands_eV": 6.29}, "ground_state": {"method": "r²SCAN", "program": "dft", "energy_above_hull_meV_per_atom": 10, "magnetic_order": "none"}, "notes_on_the_results": {"notes": ["The bands have a gap of 6.29 eV, against a gap of 6.29 eV without spin–orbit coupling.", "Within 0.3 eV of their bottom, the conduction bands have minima at Γ (one valley).", "The sums count the calculated bands' states within 1.2 eV of the band edges, with BoltzTraP2's limit on the Fermi function's argument (fd._FD_XMAX) set to 60. For the second set, our script finds the mean squared velocity at each energy in bins of 0.005 meV, on up to eight randomly shifted k-meshes.", "BoltzTraP2 interpolated the bands from 914 k-points that symmetry leaves distinct, and misses further points near the edges by about 1 meV. The crystal's lattice planes lie up to 8.3 Å apart, so each k-point near a band edge was put on a line of 12 across the zone, at right angles to those planes. As a check, the sums were repeated with lines of half as many, and with a Fourier series that is smoother from one line to the next, each time with other random shifts. That changes the given tables of Seebeck coefficients and conductivities by 5% or less, with a coefficient's size taken as at least 86 μV/K and at most 500. Any that it changes by over 5%, or doesn't give, is null, as is an axis's coefficient wherever its conductivity is. So is any mass or power factor that rests on one, or itself changes by over 10%, or whose best doping isn't settled.", "A Seebeck coefficient is also null where the Fermi level would lie over 0.5 eV beyond the gap, which wasn't calculated.", "The remaining notes are on the crystal's structure and ground state.", "The crystal lies 10 meV per atom above another structure of this formula, a measured one (COD 9010367) in space group P3_121."]}, "run_times": {"this_property": ["r²SCAN+SOC single point with band energies, 3 runs (12 atoms, 48 k-points): from 16 s (bands at 74 k-points) to 24 s (bands at 211 k-points) on 16 vCPUs, summing to 59 s.", "r²SCAN+SOC single point with band energies, 3 runs (12 atoms, 48 k-points): from 39 s (bands at 211 k-points) to 2.7 min (bands at 210 k-points) on 16 vCPUs (Intel Xeon), summing to 4.7 min.", "BoltzTraP2, band interpolation and Boltzmann transport, 3 runs (12 atoms, 16 bands): from 37 s (914 irreducible k-points) to 46 s (523 irreducible k-points) on 4 vCPUs (Intel Xeon), summing to 2.0 min.", "BoltzTraP2, band interpolation and search for valleys (12 atoms, 16 bands, 288 irreducible k-points): 4 s on 4 vCPUs (Intel Xeon).", "Together these used 99 vCPU-minutes."]}}